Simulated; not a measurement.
{"formula": "Sc3Pd12In", "space_group": "P4/mmm", "property": "relaxed structure and formation energy", "method": {"name": "r²SCAN", "program": "dft", "known_error": "On alloys and other crystals with few anions or none in our tests, it missed measured formation enthalpies by 0.05 eV per atom and volumes by 1.5% on average. Its competing phases and elements may have used any of our builds. Put on one zero, their energies agreed within 0.13 meV per atom in nine of ten, but about one magnetic run in fifty ended in another state."}, "notes": ["A learned potential took the relaxation's first steps, and DFT finished it. No distortion of lower symmetry was looked for, except any that an order of spins or orbitals brings, so the crystal may be unstable against one.", "The hull is built from a list of measured and predicted phases of these elements, in the same method. Most of those were relaxed by a learned potential and then loosely by DFT, which in a few left the potential's cell as it was.", "In our tests the cohesive energies of 22 transition metals missed by 0.4 eV per atom on average, and a compound carries its elements' errors in proportion.", "The states at the Fermi level are averaged over about 0.1 eV.", "A label such as Sc1 counts that element's sites, in the structure's order.", "The formation energy is relative to hcp Sc (ferromagnetic in r²SCAN, unlike the real metal; the moments lower that metal by about 40 meV per Sc atom), fcc Pd (ferromagnetic in r²SCAN, unlike the real metal; the moments lower that metal by about 10 meV per Pd atom) and tetragonal In.", "Our list of phases has no other structure of this formula, so none was compared."], "structure": {"cell": {"a": 3.978, "c": 15.944}, "sites": [["Sc", "1a", 0, 0, 0], ["Sc", "2g", 0, 0, 0.2496], ["Pd", "1c", 0.5, 0.5, 0], ["Pd", "1d", 0.5, 0.5, 0.5], ["Pd", "2h", 0.5, 0.5, 0.2484], ["Pd", "4i", 0, 0.5, 0.1241], ["Pd", "4i", 0, 0.5, 0.3728], ["In", "1b", 0, 0, 0.5]], "relaxed_in": "r²SCAN", "before_relaxation": {"source": "a calculated one from the Alexandria database", "space_group": "P4/mmm", "cell": {"a": 4.02, "c": 16.048}, "sites": [["Sc", "1a", 0, 0, 0], ["Sc", "2g", 0, 0, 0.2501], ["Pd", "1c", 0.5, 0.5, 0], ["Pd", "1d", 0.5, 0.5, 0.5], ["Pd", "2h", 0.5, 0.5, 0.2485], ["Pd", "4i", 0, 0.5, 0.1242], ["Pd", "4i", 0, 0.5, 0.3728], ["In", "1b", 0, 0, 0.5]]}}, "values": {"formation_energy_eV_per_atom": -0.773, "energy_above_hull_meV_per_atom": 3, "cohesive_energy_eV_per_atom": 4.75, "band_gap_eV": 0.0, "states_at_fermi_level_per_eV_per_atom": 0.62, "unenhanced_sommerfeld_coefficient_mJ_per_K2_per_mol_of_atoms": 1.46, "density_g_per_cm3": 10.05, "volume_Å3_per_atom": 15.77, "magnetic_order": "none", "dimensions_of_bonding": 3, "is_polar": false, "nearest_neighbours_Å": {"Sc–Pd": 2.8, "Pd–In": 2.81, "Pd–Pd": 2.81}, "neighbours": {"Sc1 and Sc2": "12 Pd at 2.80 to 2.82 Å [cuboctahedron]", "Pd1, Pd3 and Pd4": "8 Pd at 2.81 Å and 4 Sc at 2.81 to 2.82 Å [cuboctahedron]", "Pd2": "4 In at 2.81 Å and 8 Pd at 2.84 Å [cuboctahedron]", "Pd5": "2 Sc at 2.80 Å, 8 Pd (6 at 2.81 and 2 at 2.84 Å) and 2 In at 2.84 Å [cuboctahedron]", "In": "12 Pd (4 at 2.81 and 8 at 2.84 Å) [cuboctahedron]"}, "shortest_distances_of_other_pairs_Å": {"Sc–Sc": 3.98, "In–In": 3.98, "Sc–In": 3.99}, "lowest_mixture_of_other_formulas": [{"formula": "ScPd3", "space_group": "Pm-3m", "share_of_atoms": 0.75, "formation_energy_eV_per_atom": -0.867, "structure_is_from": "the Materials Project"}, {"formula": "Pd3In", "space_group": "I4/mmm", "share_of_atoms": 0.25, "formation_energy_eV_per_atom": -0.503, "structure_is_from": "the Materials Project"}], "energy_above_that_mixture_meV_per_atom": 3}, "notes_on_the_results": {"notes": ["The relaxed crystal is itself among the listed phases, one from Alexandria.", "No lower state came from starting with parallel spins."]}, "run_times": {"relaxation_and_ground_state": ["The learned potential PET-MAD, first guess at the structure, which DFT may not use (16 atoms): 12 s on 4 vCPUs (AMD EPYC).", "r²SCAN single point, 2 runs (16 atoms): 19 s (32 k-points, spin-polarised) and 20 s (243 k-points, light settings) on 4 vCPUs (Intel Xeon).", "r²SCAN single point, 3 runs (16 atoms): from 16 s (243 k-points, spin-polarised, light settings) to 47 s (864 k-points) on 16 vCPUs (Intel Xeon), summing to 81 s.", "r²SCAN relaxation (16 atoms, 196 k-points, 4 steps): 13 s on 16 vCPUs (Intel Xeon).", "r²SCAN single point with band energies (16 atoms, 196 k-points, bands at 111 k-points): 14 s on 16 vCPUs (AMD EPYC).", "Together these used 32 vCPU-minutes."]}}